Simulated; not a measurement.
{"formula": "ZnSc2S4", "space_group": "Fd-3m", "property": "relaxed structure and ground state", "method": {"name": "vdW-DF2", "program": "VASP 6.6.1", "in_general": "The crystal is relaxed with density functional theory in VASP, a plane-wave PAW code, using vdW-DF2, a nonlocal van der Waals functional, with spin. DFT starts from a learned potential's guess (PET-MAD or PET-OMat) where that lies near the starting structure, and from the starting structure too where the guess goes far. A few collinear magnetic orders are tried wherever a moment survives, and the relaxation keeps the starting symmetry unless such an order lowers it. All this is at 0 K, for perfectly ordered crystals, without zero-point energy, spin–orbit coupling or a Hubbard U. VASP gives the energies, forces and stresses, and our own optimiser moves the atoms and the cell, with the stress corrected for the finite cutoff."}, "values": {"volume_Å3_per_atom": 22.12, "density_g_per_cm3": 3.04, "formation_energy_eV_per_atom": -1.771, "band_gap_eV": 0.7, "least_direct_gap_eV": 0.7, "magnetic_order": "none"}, "structure": {"origin_choice": 2, "cell": {"a": 10.74}, "sites": [["Zn", "8a", 0.125, 0.125, 0.125], ["Sc", "16d", 0.5, 0.5, 0.5], ["S", "32e", 0.2559, 0.2559, 0.2559]], "relaxed_in": "vdW-DF2", "starting_structure": "a calculated one from the Materials Project", "before_relaxation": {"space_group": "Fd-3m", "origin_choice": 2, "cell": {"a": 10.5}, "sites": [["Zn", "8a", 0.125, 0.125, 0.125], ["Sc", "16d", 0.5, 0.5, 0.5], ["S", "32e", 0.2544, 0.2544, 0.2544]]}}, "notes_on_the_results": {"notes": ["Relaxed ZnSc₂S₄: space group Fd-3m, 14 atoms in the primitive cell, 22.12 Å³ per atom, 3.04 g/cm³", "Neighbours: Zn has 4 S at 2.44 Å [ZnS₄ tetrahedron]. Sc has 6 S at 2.62 Å [ScS₆ octahedron]. S has 1 Zn at 2.44 Å and 3 Sc at 2.62 Å. The shortest Sc–Sc distance is 3.80 Å.", "Formation energy: −1.771 eV per atom, from hcp Zn (space group P6_3/mmc), hcp Sc (space group P6_3/mmc) and orthorhombic S₈ (space group Fddd).", "Magnetism: no moments survive from a start with parallel spins.", "Band gap (vdW-DF2): 0.70 eV, direct, at Γ."]}, "run_times": {"this_calculation": ["VASP, vdW-DF2 single point, 2 runs (14 atoms): 51 s (16 k-points, spin-polarised, light settings) and 2.4 min (4×4×4 k-mesh) on 16 vCPUs (AMD EPYC).", "The learned potential PET-OMat, finite-difference Hessian to precondition DFT's relaxation (14 atoms): 11 s on 4 vCPUs (AMD EPYC).", "VASP, vdW-DF2 relaxation (14 atoms, 3×3×3 k-mesh, 4 steps): 2.9 min on 16 vCPUs (Intel Xeon).", "VASP, vdW-DF2 single point with band energies (14 atoms, 4×4×4 k-mesh, bands at 34 k-points): 3.4 min on 16 vCPUs (Intel Xeon).", "Together these used 2.5 vCPU-hours."]}}